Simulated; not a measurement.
{"material": "amorphous SiO₂/largely crystalline HfO₂ with an oxide layer of 50% Al and 50% Mg", "family": "dipole layers between amorphous silica and largely crystalline hafnia", "design": {"dopant": "Al", "codopant": "Mg", "share": 50}, "added_cations_1e14_per_cm2": {"Al": 3.63, "Mg": 3.63}, "method": "Learned potentials made this structure. NEP89 quenched the two films, and PET-MAD relaxed them, and then, with every mass set to 25 u, melted the middle of the stack at 5000 K, held it at 3200 K for 4.5 ps, cooled it to 1400 K in 9 ps and then to 100 K, and relaxed it. r²SCAN at 500 eV (PAW, Γ point, dipole correction) then relaxed it for up to 12 steps, towards 0.12 eV/Å. Atoms tagged 0 stayed where the potentials put them, and those tagged 2 moved as one body. The undoped stacks' and crystalline oxides' values were calculated beforehand in the DFT code, with the same PAW files. A threshold shift is the vacuum step of a blank, which is the same stack with a layer of HfO₂, less this stack's.", "check_against_measurements": "This method missed its check: for six elements, differences between mean shifts were 0.32 V off, where 0.25 was allowed and predicting no change gives 0.44. That supports a large change's direction, and not its size. The other quantities are unchecked. Measured with Al alone, in other stacks: +40 mV for each 10¹⁴/cm² (Suarez-Segovia et al., IEEE Electron Device Letters), and +0.12 V for 0.56 nm of its oxide (Zheng et al., IEEE Transactions on Electron Devices, 2022).", "limits": "There is no silicon channel, gate metal or fixed charge, and the layer was put at the interface by hand. The potentials have no explicit long-range electrostatics. PET-MAD's energies favour large dipoles more than r²SCAN's do, so it probably exaggerates differences between layers. The slab's free faces can set its gap. The melt's height is fixed by an assumed volume for each oxide, which the added thickness mostly repeats.", "note": "This is one small glass. Its step scatters from glass to glass by 0.6 to 1.2 V, depending on the layer, so only the mean of many is a prediction. A state's shares are as the DFT code divides it among the atoms, and another division would give other shares.", "zero_of_the_shifts": "The blank only adds HfO₂ to HfO₂, which should shift nothing, yet its vacuum step lies 0.26 ± 0.05 V from that of the stack with no layer, for an unknown cause. So the zero of these shifts is unsure by about that much, and those from the blank were mostly more negative than the measured ones.", "threshold_shift_of_all_cells_V": {"mean": -0.264, "standard_error": 0.083, "cells": 128, "mean_from_the_stack_with_no_layer": 0.0}, "r2SCAN": {"vacuum_step_hafnia_less_silica_eV": -1.601, "slab_gap_eV": 3.482, "highest_filled_state_shares": {"Si": 0.04, "O": 0.94, "Hf": 0.0, "Mg": 0.01, "Al": 0.0}, "lowest_empty_state_shares": {"Si": 0.0, "O": 0.39, "Hf": 0.6, "Mg": 0.0, "Al": 0.0}, "threshold_shift_V": -0.026, "largest_force_left_eV_per_angstrom": 0.111, "dopants": {"Al": {"effective_coordination_number": 4.21, "oxygen_bond_angstrom": 1.811, "share_of_its_oxygens_on_Si": 0.53, "share_of_its_oxygens_on_Hf": 0.4}, "Mg": {"effective_coordination_number": 3.77, "oxygen_bond_angstrom": 1.995, "share_of_its_oxygens_on_Si": 0.87, "share_of_its_oxygens_on_Hf": 0.13}}, "Si_O_Si_bridges": 39, "oxygens_on_one_Si": 18, "O_O_bonds": 0}, "structure_from_the_learned_potentials": {"cell_angstrom": [10.5, 10.5, 28.0], "elements": "Si Si O O Si O O Si O Si Si Si O O O O Si Si O O O O Si O O O O O Si O Si O O O O O Si O Si O Si O O O O O O O O O Si O Si Si Si Si O Si O O O O O Si Si O O O O O O Si O O O O O O Hf O O O O O Hf O O Hf O Hf O O Hf O O O Hf Hf O Hf Hf O O Hf O O O O Hf Hf O Hf Hf Hf O O O O Hf O O O O O O O Hf O Hf Hf O O Hf O O O O Hf Hf Hf O Hf O O O O O O O Mg O Al O Al Al O O Mg O Mg Mg Al", "tags": "100111101110010111010010101001011010100111000111111010001110000100111010112212212112222221111121121222211212222121211112221111112122212121211122111111111111111111", "positions_angstrom": [[5.039, 2.513, 12.173], [10.06, 7.42, 6.214], [2.42, 7.739, 7.352], [3.432, 8.137, 9.728], [8.61, 1.276, 15.3], [0.819, 3.181, 9.618], [6.816, 5.469, 10.342], [6.4, 3.985, 6.76], [2.974, 10.036, 13.533], [1.544, 0.147, 14.078], [0.059, 2.855, 13.636], [7.18, 6.887, 5.907], [9.618, 8.591, 7.265], [1.595, 0.754, 15.553], [2.889, 2.609, 8.276], [0.314, 9.648, 9.679], [9.923, 2.879, 10.477], [7.537, 4.256, 9.583], [6.654, 5.325, 5.817], [7.95, 9.584, 17.383], [2.307, 5.9, 5.556], [6.117, 7.909, 5.177], [5.776, 5.554, 11.623], [0.992, 3.598, 6.75], [4.662, 3.441, 9.604], [8.722, 7.001, 5.348], [9.035, 9.567, 11.725], [6.251, 1.048, 8.324], [8.091, 9.01, 7.63], [5.602, 4.015, 12.122], [3.432, 8.661, 8.202], [2.274, 0.628, 10.542], [9.17, 6.899, 14.451], [0.709, 1.144, 8.198], [7.044, 2.783, 10.035], [4.889, 4.062, 7.33], [7.881, 6.454, 15.284], [2.571, 5.163, 8.031], [4.986, 8.916, 5.802], [2.357, 7.452, 12.203], [1.535, 0.097, 9.193], [9.141, 2.462, 14.319], [0.806, 8.001, 5.31], [0.138, 6.085, 6.974], [6.625, 2.439, 6.179], [0.795, 9.236, 13.788], [9.445, 1.343, 10.334], [6.706, 7.59, 15.246], [10.474, 3.218, 11.992], [9.078, 4.164, 10.018], [3.646, 7.514, 11.24], [2.778, 10.134, 8.195], [9.339, 10.112, 10.286], [1.266, 2.675, 8.085], [3.678, 4.028, 8.396], [6.469, 0.862, 6.699], [4.34, 6.055, 11.009], [5.716, 0.676, 14.369], [4.432, 1.231, 15.168], [7.447, 4.266, 7.959], [7.717, 10.283, 6.643], [4.834, 8.659, 7.408], [3.55, 8.438, 5.115], [5.7, 2.068, 9.536], [1.484, 5.181, 6.805], [7.299, 7.582, 7.393], [3.501, 2.387, 12.485], [8.217, 9.601, 9.15], [5.827, 9.678, 13.937], [5.354, 0.035, 5.774], [0.972, 1.485, 13.268], [2.321, 7.546, 5.737], [0.234, 9.45, 17.222], [10.419, 4.31, 19.068], [3.689, 4.321, 22.834], [6.134, 7.815, 22.881], [7.84, 0.971, 19.232], [6.454, 6.063, 21.069], [7.571, 0.815, 21.349], [2.897, 5.957, 17.11], [3.733, 6.06, 20.873], [9.23, 10.41, 14.902], [2.607, 7.697, 19.166], [8.988, 9.563, 20.872], [7.572, 4.314, 21.355], [8.942, 7.816, 22.83], [3.688, 0.816, 22.824], [2.323, 7.812, 21.351], [6.13, 0.811, 22.874], [1.425, 4.256, 17.643], [5.181, 0.891, 18.978], [5.458, 9.661, 17.197], [9.367, 9.431, 18.772], [8.133, 6.537, 17.005], [8.936, 0.817, 22.826], [6.957, 1.041, 15.402], [1.436, 7.792, 17.295], [10.236, 6.063, 22.458], [10.444, 7.659, 18.871], [2.323, 4.314, 21.355], [4.988, 9.561, 22.453], [6.453, 2.565, 21.067], [1.208, 9.564, 21.071], [6.517, 4.502, 17.115], [5.671, 2.636, 17.139], [6.133, 4.31, 22.885], [0.258, 5.839, 17.045], [8.982, 2.568, 20.873], [4.985, 6.062, 22.461], [2.32, 0.815, 21.354], [3.732, 2.571, 20.875], [9.301, 6.024, 18.666], [7.574, 7.813, 21.355], [4.16, 2.643, 18.849], [1.204, 6.063, 21.064], [10.392, 0.705, 19.014], [4.044, 7.368, 14.505], [7.867, 7.738, 19.21], [9.387, 2.462, 18.71], [8.94, 4.321, 22.831], [3.736, 9.561, 20.869], [1.203, 2.564, 21.064], [2.663, 0.861, 19.153], [5.184, 7.872, 18.989], [6.016, 1.725, 13.178], [2.634, 4.333, 19.25], [1.393, 0.62, 17.477], [0.719, 4.075, 14.424], [10.235, 9.563, 22.46], [4.065, 6.159, 18.822], [0.884, 7.811, 22.881], [0.879, 0.815, 22.883], [4.985, 2.564, 22.46], [5.402, 6.266, 17.07], [0.883, 4.311, 22.881], [7.909, 4.247, 18.616], [3.692, 7.814, 22.823], [4.051, 9.614, 18.753], [10.234, 2.564, 22.458], [6.628, 8.012, 17.467], [8.541, 1.848, 16.898], [6.702, 0.763, 17.551], [6.459, 9.562, 21.061], [8.982, 6.065, 20.873], [5.178, 4.423, 18.883], [4.661, 8.564, 11.963], [5.147, 1.326, 10.867], [7.405, 4.895, 15.36], [6.245, 6.542, 12.793], [1.88, 2.217, 11.557], [1.603, 7.353, 15.29], [4.252, 2.77, 15.867], [3.026, 2.794, 17.154], [2.376, 8.191, 13.83], [5.524, 7.981, 13.602], [0.485, 2.532, 17.388], [4.571, 4.412, 15.458], [3.811, 10.416, 11.765], [2.735, 9.434, 17.288], [9.39, 9.024, 13.553], [0.302, 5.918, 14.911], [4.111, 6.078, 15.714]]}, "structure_after_r2SCAN": {"cell_angstrom": [10.5, 10.5, 28.0], "elements": "Si Si O O Si O O Si O Si Si Si O O O O Si Si O O O O Si O O O O O Si O Si O O O O O Si O Si O Si O O O O O O O O O Si O Si Si Si Si O Si O O O O O Si Si O O O O O O Si O O O O O O Hf O O O O O Hf O O Hf O Hf O O Hf O O O Hf Hf O Hf Hf O O Hf O O O O Hf Hf O Hf Hf Hf O O O O Hf O O O O O O O Hf O Hf Hf O O Hf O O O O Hf Hf Hf O Hf O O O O O O O Mg O Al O Al Al O O Mg O Mg Mg Al", "tags": "100111101110010111010010101001011010100111000111111010001110000100111010112212212112222221111121121222211212222121211112221111112122212121211122111111111111111111", "positions_angstrom": [[5.052, 2.526, 12.14], [10.06, 7.42, 6.214], [2.42, 7.739, 7.352], [3.428, 8.11, 9.702], [8.661, 1.236, 15.15], [0.854, 3.178, 9.622], [6.85, 5.462, 10.278], [6.4, 3.985, 6.76], [3.013, 9.973, 13.348], [1.584, 0.089, 13.89], [0.133, 2.809, 13.571], [7.18, 6.887, 5.907], [9.618, 8.591, 7.265], [1.684, 0.697, 15.359], [2.889, 2.609, 8.276], [0.318, 9.649, 9.684], [9.959, 2.885, 10.484], [7.567, 4.226, 9.567], [6.654, 5.325, 5.817], [7.989, 9.513, 17.174], [2.307, 5.9, 5.556], [6.117, 7.909, 5.177], [5.816, 5.516, 11.547], [0.992, 3.598, 6.75], [4.668, 3.442, 9.598], [8.722, 7.001, 5.348], [8.997, 9.565, 11.696], [6.251, 1.048, 8.324], [8.091, 9.01, 7.63], [5.683, 3.996, 12.077], [3.432, 8.661, 8.202], [2.301, 0.637, 10.51], [9.211, 6.835, 14.244], [0.709, 1.144, 8.198], [7.053, 2.764, 10.028], [4.889, 4.062, 7.33], [7.92, 6.389, 15.078], [2.571, 5.163, 8.031], [4.986, 8.916, 5.802], [2.37, 7.325, 12.113], [1.532, 0.097, 9.186], [9.178, 2.429, 14.174], [0.806, 8.001, 5.31], [0.138, 6.085, 6.974], [6.625, 2.439, 6.179], [0.831, 9.182, 13.619], [9.474, 1.355, 10.347], [6.766, 7.55, 15.065], [10.534, 3.285, 11.972], [9.104, 4.146, 9.994], [3.663, 7.42, 11.17], [2.778, 10.134, 8.195], [9.339, 10.125, 10.275], [1.266, 2.675, 8.085], [3.678, 4.028, 8.396], [6.469, 0.862, 6.699], [4.366, 5.973, 10.926], [5.778, 0.605, 14.206], [4.491, 1.106, 15.021], [7.447, 4.266, 7.959], [7.717, 10.283, 6.643], [4.834, 8.659, 7.408], [3.55, 8.438, 5.115], [5.699, 2.074, 9.52], [1.484, 5.181, 6.805], [7.299, 7.582, 7.393], [3.522, 2.496, 12.514], [8.219, 9.624, 9.138], [5.91, 9.631, 13.718], [5.354, 0.035, 5.774], [1.005, 1.447, 13.115], [2.321, 7.546, 5.737], [0.279, 9.352, 17.011], [10.474, 4.226, 18.823], [3.744, 4.227, 22.594], [6.189, 7.721, 22.642], [7.886, 0.885, 19.014], [6.509, 5.969, 20.83], [7.626, 0.722, 21.11], [2.944, 5.855, 16.873], [3.788, 5.966, 20.634], [9.346, 10.389, 14.805], [2.656, 7.594, 18.935], [9.042, 9.469, 20.633], [7.626, 4.22, 21.116], [8.996, 7.722, 22.591], [3.742, 0.722, 22.585], [2.377, 7.718, 21.112], [6.184, 0.717, 22.635], [1.453, 4.157, 17.373], [5.218, 0.805, 18.765], [5.503, 9.569, 16.98], [9.41, 9.34, 18.545], [8.203, 6.482, 16.778], [8.99, 0.724, 22.586], [7.025, 0.937, 15.226], [1.471, 7.704, 17.11], [10.29, 5.969, 22.219], [10.495, 7.57, 18.671], [2.377, 4.221, 21.116], [5.042, 9.467, 22.213], [6.508, 2.472, 20.828], [1.262, 9.47, 20.832], [6.555, 4.39, 16.905], [5.691, 2.545, 16.916], [6.188, 4.216, 22.645], [0.296, 5.771, 16.828], [9.036, 2.475, 20.634], [5.039, 5.968, 22.221], [2.374, 0.721, 21.114], [3.787, 2.477, 20.635], [9.353, 5.934, 18.435], [7.629, 7.719, 21.115], [4.188, 2.557, 18.607], [1.258, 5.969, 20.824], [10.43, 0.613, 18.795], [4.095, 7.322, 14.361], [7.919, 7.648, 18.982], [9.445, 2.384, 18.505], [8.994, 4.227, 22.591], [3.79, 9.467, 20.629], [1.257, 2.47, 20.824], [2.708, 0.78, 18.917], [5.226, 7.773, 18.76], [6.071, 1.713, 13.076], [2.669, 4.231, 18.999], [1.424, 0.52, 17.268], [0.814, 3.967, 14.451], [10.289, 9.469, 22.221], [4.11, 6.059, 18.585], [0.939, 7.717, 22.641], [0.933, 0.721, 22.643], [5.039, 2.47, 22.22], [5.455, 6.165, 16.847], [0.937, 4.217, 22.642], [7.941, 4.189, 18.431], [3.746, 7.72, 22.584], [4.103, 9.523, 18.518], [10.288, 2.47, 22.218], [6.678, 7.929, 17.253], [8.538, 1.846, 16.718], [6.731, 0.68, 17.353], [6.513, 9.468, 20.822], [9.036, 5.972, 20.633], [5.22, 4.331, 18.65], [4.691, 8.466, 11.864], [5.106, 1.328, 10.834], [7.44, 4.835, 15.156], [6.308, 6.505, 12.697], [1.971, 2.275, 11.469], [1.638, 7.29, 15.109], [4.278, 2.681, 15.625], [3.06, 2.72, 16.907], [2.409, 8.141, 13.69], [5.582, 7.934, 13.478], [0.52, 2.423, 17.169], [4.621, 4.319, 15.229], [3.864, 10.312, 11.599], [2.778, 9.34, 17.07], [9.413, 8.966, 13.473], [0.348, 5.867, 14.723], [4.163, 5.979, 15.499]]}, "run_times": ["melt and quench of 2 cells with the learned potential PET-MAD, 64 runs (162 atoms): 2,383 to 5,736 s each on 4 vCPUs (AMD EPYC, Intel Xeon).", "r²SCAN relaxation, 128 runs (162 atoms): 90 to 1,083 s each on 16 vCPUs (AMD EPYC, Intel Xeon).", "HSE06 single point, 4 runs (162 atoms): 473 to 665 s each on 16 vCPUs (AMD EPYC, Intel Xeon)."]}